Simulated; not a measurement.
{"formula": "RbScO2", "space_group": "P6_3/mmc", "property": "electric field gradients and quadrupole couplings", "method": {"name": "r²SCAN", "program": "dft", "known_error": "In our tests on 74 crystals, 83 quadrupole couplings of various elements lay typically 10% from the measured ones, and within 25% four times in five, though small ones can be far off."}, "notes": ["The gradients are for atoms at rest. Vzz is the tensor's principal value of largest size. A coupling is the size of eQVzz/h, for the isotope's tabulated quadrupole moment Q (Stone, IAEA, INDC(NDS)-0833, 2021).", "The remaining notes are on the crystal's structure and ground state.", "The gap in r²SCAN is typically 20 to 30% too narrow, by our tests."], "values": {"sites": {"Rb": {"Vzz_1e21_V_per_m2": -17.1, "asymmetry": 0.0, "isotope": "87Rb", "quadrupole_coupling_size_MHz": 55.3, "highest_NQR_line_MHz": 27.6}, "Sc": {"Vzz_1e21_V_per_m2": 3.41, "asymmetry": 0.0, "Vzz_axis": "along c", "isotope": "45Sc", "quadrupole_coupling_size_MHz": 18.2, "highest_NQR_line_MHz": 3.89}, "O": {"Vzz_1e21_V_per_m2": -0.28, "asymmetry": 0.0, "isotope": "17O", "quadrupole_coupling_size_MHz": 0.174, "highest_NQR_line_MHz": 0.052}}}, "structure": {"cell": {"a": 3.249, "c": 12.786}, "sites": [["Rb", "2c", "1/3", "2/3", 0.25], ["Sc", "2a", 0, 0, 0], ["O", "4f", "1/3", "2/3", 0.584]], "relaxed_in": "r²SCAN", "starting_structure": "a measured one from the Crystallography Open Database"}, "ground_state": {"method": "r²SCAN", "program": "dft", "energy_above_hull_meV_per_atom": 0, "magnetic_order": "none"}, "run_times": {"this_property": ["r²SCAN single point with electric field gradients (8 atoms, 432 k-points): 6 s on 4 vCPUs (AMD EPYC)."]}}